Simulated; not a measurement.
{"formula": "C2H12BI3N2", "space_group": "P2_1/m", "property": "effective masses", "method": {"name": "r²SCAN+rVV10 without spin–orbit coupling or phonons, as the bare bands' conductivity masses, averaged over each edge's carriers at 300 K", "program": "The DFT code and BoltzTraP2 26.3.1", "known_error": "We have no test on crystals of molecules, whose masses depend strongly on the functional, and whose real carriers often hop as small polarons."}, "notes": ["A carrier's mass is the harmonic mean over directions.", "The distance to the next band is the least at one k-point, among the states within 0.1 eV of the edge.", "Spin–orbit coupling on its heavy atoms can change the masses markedly.", "Values are capped at 50 mₑ. A heavier mass is only rough, and the interpolation's noise can make it far too light.", "Coordinates of k are in the reciprocal axes of the conventional cell.", "The remaining notes are on the crystal's structure and ground state.", "With spin–orbit coupling a gap in r²SCAN+rVV10 is usually too narrow, so it needn't be nearer the real one than the gap without."], "caution": "The crystal's structure or ground state is in some doubt; see the notes after the results.", "structure": {"cell": {"a": 9.187, "b": 7.131, "c": 9.418, "beta": 119.37}, "sites": [["C", "2e", 0.1414, 0.25, 0.0004], ["C", "2e", 0.1642, 0.25, 0.4733], ["H", "2e", 0.2195, 0.25, 0.1324], ["H", "2e", 0.2515, 0.25, 0.4264], ["H", "4f", 0.0573, 0.1083, 0.6893], ["H", "4f", 0.0629, 0.1257, 0.96], ["H", "4f", 0.0862, 0.1252, 0.4327], ["H", "4f", 0.3246, 0.1347, 0.9643], ["H", "4f", 0.3358, 0.135, 0.6909], ["B", "2e", 0.1388, 0.25, 0.73], ["N", "2e", 0.2484, 0.25, 0.9227], ["N", "2e", 0.259, 0.25, 0.6544], ["I", "2e", 0.6364, 0.25, 0.3396], ["I", "2e", 0.6621, 0.25, 0.6582], ["I", "2e", 0.6943, 0.25, 0.9913]], "relaxed_in": "r²SCAN+rVV10", "starting_structure": "a measured one from the Crystallography Open Database"}, "values": {"electron_mass_mₑ": 0.21, "electron_masses_by_direction_mₑ": {"along c": 0.069, "along b": 10, "normal to the bc plane": "over 50"}, "electron_density_of_states_mass_mₑ": 2.5, "effective_density_of_conduction_states_at_300_K_per_cm3": 9.8e+19, "conduction_bottom_at": "zone-boundary point k = (0.5, 0, −0.5)", "distance_to_the_next_conduction_band_eV": 0.0, "hole_mass_mₑ": 0.31, "hole_masses_by_direction_mₑ": {"along c": 0.1, "along b": 19, "normal to the bc plane": "over 50"}, "hole_density_of_states_mass_mₑ": 4.3, "effective_density_of_valence_states_at_300_K_per_cm3": 2.2e+20, "valence_top_at": "near k = (0, 0.19, 0.5)", "distance_to_the_next_valence_band_eV": 0.0}, "ground_state": {"method": "r²SCAN+rVV10", "program": "dft", "energy_above_hull_meV_per_atom": 112, "magnetic_order": "none"}, "notes_on_the_results": {"notes": ["Electrons, whose edge lies at the zone-boundary point k = (0.5, 0, −0.5): 0.069 mₑ along c, 10.4 along b and 1500 normal to the bc plane, with a harmonic mean of 0.21. Their density-of-states mass, with all bands and valleys, is 2.47 mₑ. At the edge's own wavevector, the next band lies 0.13 eV higher. Among the states within 0.1 eV of the edge, that vertical distance falls to zero.", "The valence band comes within 0.02 eV of its top at the zone-boundary point k = (0.5, 0, −0.5) too.", "Holes, whose edge lies at a point near k = (0, 0.19, 0.5): 0.10 mₑ along c, 19.2 along b and 1100 normal to the bc plane, with a harmonic mean of 0.31. Their band comes within 0.02 eV of that edge at the zone-boundary point k = (0.5, 0, −0.5), where the gap counts as direct. Their density-of-states mass, with all bands and valleys, is 4.26 mₑ. At the edge's own wavevector, the next band lies 0.09 eV lower. Among the states within 0.1 eV of the edge, that vertical distance falls to zero.", "The remaining notes are on the crystal's structure and ground state.", "In our tests on crystals of molecules, so narrow a gap in r²SCAN+rVV10 was typically 25 to 40% narrower than HSE06's, which may itself be too narrow."]}, "run_times": {"this_property": ["r²SCAN+rVV10 single point with band energies, 7 runs (40 atoms, 24 k-points): from 8 s (bands at 2 k-points) to 51 s (bands at 320 k-points) on 16 vCPUs, summing to 3.3 min.", "BoltzTraP2, band interpolation and Boltzmann transport (40 atoms, 8 bands, 746 irreducible k-points): 15 s on 4 vCPUs (Intel Xeon).", "Together these used 54 vCPU-minutes."]}}